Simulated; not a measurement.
{"formula": "Sr2CoH5", "space_group": "I4mm", "property": "band gap", "method": {"name": "HSE06, without phonons or spin–orbit coupling, but for the values that name the coupling", "program": "dft", "known_error": "In our tests on eight compounds of Cr, Fe, Co or Ni without moments, HSE06's gap was always wider than the measured one, by 0.5 to 2.3 eV, about as much as it lay above plain r²SCAN's."}, "notes": ["If this gap lies between the filled and the empty d levels of Co, HSE06 may overstate it, since in pyrite it sets such levels over 1 eV farther apart than GW does (Zhang and Jiang, 2021, Front. Chem. 9, 747972).", "Coordinates of k are in the reciprocal axes of the conventional cell.", "The remaining notes are on the crystal's structure and ground state.", "r²SCAN puts the magnetic metals Cr, Fe and Co too low in energy beside many of their compounds, so this crystal's energy above the hull may be too high."], "values": {"band_gap_eV": 0.91, "gap_type": "indirect", "valence_top_at": "zone-boundary point k = (0.5, 0.5, 0)", "conduction_bottom_at": "zone-boundary point k = (0, 0, 1)", "least_direct_gap_eV": 1.25, "least_direct_gap_at": "zone-boundary point k = (0.5, 0.5, 0)", "band_gap_with_spin_orbit_eV": 0.89}, "structure": {"cell": {"a": 5.219, "c": 7.522}, "sites": [["Sr", "4b", 0, 0.5, 0], ["Co", "2a", 0, 0, 0.238], ["H", "2a", 0, 0, 0.0195], ["H", "8c", 0.2115, 0.2115, 0.2545]], "relaxed_in": "r²SCAN", "starting_structure": "a calculated one, made by putting other elements into a structure from the Materials Project or the Crystallography Open Database and relaxing it with the learned potential PET-OMat"}, "ground_state": {"method": "r²SCAN", "program": "dft", "energy_above_hull_meV_per_atom": 38, "band_gap_eV": 0.44, "magnetic_order": "none"}, "notes_on_the_results": {"notes": ["The gap with spin–orbit coupling is HSE06's, less the 0.02 eV that the coupling takes from the gap in r²SCAN on this structure."]}, "run_times": {"this_property": ["HSE06 single point with band energies (8 atoms, 5×5×5 k-mesh, bands at 5 k-points): 15 s on 16 vCPUs (Intel Xeon 6975P-C).", "HSE06 single point (8 atoms, 5×5×5 k-mesh): 12 s on 16 vCPUs (Intel Xeon 6975P-C).", "r²SCAN+SOC single point with band energies (8 atoms, 5×5×5 k-mesh, with a search for the band edges over many further k-points): 9 s on 16 vCPUs (Intel Xeon).", "Together these used 9.6 vCPU-minutes.", "Of these, the runs added for a study of the band edges with spin–orbit coupling (methods run: r²SCAN+SOC) used 2.4 vCPU-minutes.", "A calculation may also rest on runs that weren't added for it."]}}